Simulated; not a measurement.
{"material": "amorphous Si₄₆Te₃₁S₂₃", "family": "selector and phase-change alloys", "design": {"base": "Si", "second": "Te", "second_percent": 31, "third": "S", "third_percent": 23, "fourth": null, "fourth_percent": 0}, "nominal_atomic_percent": {"S": 23.0, "Si": 46.0, "Te": 31.0}, "method": "One cell of this glass, which learned potentials quenched from the melt and DFT then relaxed. One cell's values scatter about the glass's. The melts were cooled under a load, which was chosen to bring six trial glasses near their measured densities. So fast a quench leaves more disorder than a real glass has, and the composition may really crystallise or unmix. VASP then calculated the cells in r²SCAN+rVV10 at one k-point, without spin. A cell counts as relaxed if no force is over 0.15 eV/Å. A learned potential proposes how the ions follow a strain or a field, and directions in which it slides are pinned. That can leave one cell's modulus a fifth too high. The moduli are Voigt's averages, an upper bound. Neighbours are counted within 0.4 Å of the sum of their covalent radii but not across four-membered rings, and their means are over the atoms. The mean bond length averages each kind of bond's median. The formation energy is from the elements' crystals and molecules, whose runs had their own cutoff and k-meshes, with no correction. The electrons' responses are plain r²SCAN's. The spectrum is of independent electrons on a finer mesh, with the empty bands raised by HSE06's shift. Tauc's line is fitted where α is 100,000 to 400,000 per cm. The index is at 1550 nm, from that spectrum alone. The index leaves out the defects' absorption, below the Tauc gap or under 0.25 eV in r²SCAN. A nearly gapless cell's index can be a fifth from the others'.", "check_against_measurements": {"summary": "Against measurements on chalcogenide films and glasses, this method's mean error, and its root-mean-square error in a change, were: density 3% low and 4% (32 cases, and 1 with no value); Young's modulus 14% low and 20% (32 cases); index 7% high and 11% (18 cases); dielectric constant κ 4% high and 24% (8 cases, and 2 with no value); Tauc gap 22% low and 29% (27 cases). Over amorphous materials of all sorts, they were 1% high and 2% for 50 bond lengths, and 1% high and 13% for 53 coordination numbers. Between like materials the Tauc gap did no better than predicting no change. There were too few cases to judge dielectric constant κ. No formation energy or thermal conductivity was compared.", "properties": {"density": {"bar": "met", "least_change_taken_as_resolved": "10%"}, "Young's modulus": {"bar": "missed, with an error in a change of 20%, against a bar of 13% and 44% for predicting no change", "least_change_taken_as_resolved": "22%"}, "refractive index": {"bar": "missed, with an error in a change of 11%, against a bar of 3.5% and 22% for predicting no change", "least_change_taken_as_resolved": "13%"}, "mean bond length": {"bar": "missed, with an error in a change of 2.7% among films, against a bar of 2% and 22% for predicting no change", "least_change_taken_as_resolved": "4%"}, "mean coordination number": {"bar": "missed, with an error in a change of 13% (15% among films), against a bar of 10% and 69% for predicting no change", "least_change_taken_as_resolved": "17%"}}, "failed": {"Tauc gap, between like materials": "an error in a change of 29%, against a bar of 9% and 24% for predicting no change"}}, "atoms_in_the_cell": {"S": 23, "Si": 46, "Te": 31}, "density_g_per_cm3": 3.353, "youngs_modulus_gpa": 27.767, "mean_coordination": 2.92, "mean_bond_length_angstrom": 2.37, "formation_energy_ev_per_atom": -0.17, "static_dielectric_constant": 8.804, "refractive_index": 2.681, "tauc_gap_ev": 1.38, "bulk_modulus_gpa": 19.995, "shear_modulus_gpa": 10.944, "electronic_dielectric_constant": 6.838, "hse06_gap_between_levels_at_gamma_ev": 1.224, "failures": [], "structure_from_the_learned_potential": {"cubic_cell_side_angstrom": 14.351, "positions_angstrom": {"S": [[13.439, 14.023, 4.808], [10.348, 4.93, 9.406], [0.269, 5.374, 4.918], [3.235, 8.128, 6.62], [6.151, 13.606, 4.816], [11.161, 5.237, 5.978], [0.399, 2.78, 13.927], [2.116, 4.844, 11.839], [7.937, 5.966, 7.484], [3.761, 2.932, 14.111], [1.314, 1.209, 3.003], [9.024, 8.36, 9.912], [2.393, 8.713, 3.147], [12.405, 7.477, 9.907], [5.571, 13.399, 0.585], [13.254, 4.938, 11.573], [13.345, 13.614, 8.48], [12.329, 0.453, 12.937], [3.08, 11.697, 10.402], [9.279, 1.242, 8.7], [4.147, 11.777, 7.162], [2.668, 11.972, 1.975], [13.601, 8.341, 12.963]], "Si": [[12.519, 13.15, 6.538], [4.648, 12.086, 5.105], [4.535, 13.211, 13.092], [11.04, 9.033, 9.51], [4.31, 11.108, 12.102], [11.318, 13.281, 14.073], [4.347, 2.905, 1.874], [0.701, 4.224, 6.702], [6.276, 0.209, 6.768], [1.24, 8.868, 6.313], [10.232, 13.731, 5.978], [8.701, 6.28, 9.456], [4.641, 7.503, 13.387], [3.529, 1.031, 3.172], [13.03, 3.956, 13.462], [8.915, 2.514, 6.999], [2.515, 12.239, 4.076], [4.114, 13.877, 7.625], [6.859, 7.314, 2.554], [1.26, 14.186, 4.622], [5.626, 10.028, 4.532], [12.045, 9.819, 13.131], [12.391, 6.854, 11.96], [7.569, 6.089, 11.454], [3.602, 13.772, 9.938], [3.57, 13.841, 1.38], [14.132, 7.018, 6.241], [9.07, 10.437, 6.532], [6.985, 4.59, 14.252], [5.693, 6.332, 0.764], [10.762, 6.51, 13.649], [9.676, 4.706, 7.399], [2.026, 4.137, 13.876], [0.492, 0.804, 8.188], [3.909, 8.432, 4.617], [3.958, 5.872, 11.868], [11.054, 9.291, 7.16], [8.966, 5.084, 13.099], [2.235, 0.654, 6.605], [11.417, 2.283, 13.59], [8.502, 13.939, 7.549], [6.062, 7.937, 11.604], [4.082, 5.237, 2.063], [1.388, 10.171, 4.428], [12.784, 10.777, 6.48], [11.755, 7.343, 5.947]], "Te": [[6.6, 9.8, 2.217], [0.338, 10.332, 8.115], [8.991, 6.111, 3.055], [2.908, 3.07, 6.281], [10.022, 1.646, 4.91], [3.005, 9.415, 13.491], [6.666, 10.346, 11.576], [2.218, 14.001, 13.574], [5.924, 4.13, 11.854], [13.149, 11.581, 0.181], [11.057, 2.445, 1.705], [13.253, 10.414, 3.966], [6.898, 2.779, 1.644], [6.412, 2.736, 6.744], [4.377, 7.224, 9.805], [7.064, 8.918, 6.264], [5.682, 0.081, 11.194], [5.139, 6.199, 4.279], [9.428, 2.758, 12.151], [9.923, 8.817, 14.177], [0.696, 6.052, 8.411], [1.782, 5.937, 1.268], [9.589, 11.808, 4.461], [11.078, 8.042, 3.567], [12.425, 5.551, 0.971], [8.528, 11.729, 8.667], [1.698, 1.076, 10.394], [9.157, 12.364, 13.366], [9.932, 14.214, 1.579], [11.425, 11.044, 10.973], [13.279, 2.628, 7.488]]}}, "structure_relaxed_by_dft": {"cubic_cell_side_angstrom": 14.364, "positions_angstrom": {"S": [[13.439, 14.015, 4.804], [10.348, 4.934, 9.462], [0.218, 5.356, 4.887], [3.176, 8.136, 6.583], [6.146, 13.577, 4.838], [11.11, 5.263, 5.996], [0.401, 2.727, 13.927], [2.097, 4.826, 11.844], [7.93, 5.989, 7.558], [3.786, 2.958, 14.084], [1.361, 1.208, 3.036], [9.118, 8.416, 9.964], [2.41, 8.74, 3.096], [12.432, 7.401, 9.914], [5.627, 13.416, 0.629], [13.279, 4.919, 11.621], [13.454, 13.618, 8.479], [12.103, 0.396, 12.94], [3.026, 11.76, 10.484], [9.233, 1.258, 8.759], [4.2, 11.785, 7.234], [2.734, 12.007, 2.027], [13.601, 8.334, 13.008]], "Si": [[12.532, 13.194, 6.57], [4.644, 12.067, 5.16], [4.601, 13.192, 13.151], [11.149, 9.026, 9.508], [4.307, 11.122, 12.13], [11.088, 13.25, 14.136], [4.367, 2.897, 1.836], [0.694, 4.236, 6.665], [6.269, 0.205, 6.773], [1.184, 8.855, 6.223], [10.236, 13.767, 6.047], [8.752, 6.339, 9.5], [4.614, 7.492, 13.387], [3.589, 1.078, 3.172], [13.038, 3.91, 13.486], [8.924, 2.541, 7.058], [2.519, 12.25, 4.126], [4.129, 13.895, 7.665], [6.873, 7.303, 2.533], [1.256, 14.187, 4.658], [5.638, 10.02, 4.535], [12.096, 9.874, 13.036], [12.4, 6.842, 11.992], [7.568, 6.127, 11.465], [3.613, 13.807, 9.98], [3.628, 13.875, 1.409], [14.091, 7.019, 6.182], [9.084, 10.465, 6.598], [6.992, 4.632, 14.252], [5.68, 6.345, 0.752], [10.745, 6.602, 13.656], [9.667, 4.739, 7.464], [2.012, 4.095, 13.873], [0.54, 0.836, 8.183], [3.896, 8.446, 4.596], [3.934, 5.849, 11.878], [11.062, 9.297, 7.169], [8.976, 5.172, 13.122], [2.275, 0.664, 6.609], [11.399, 2.267, 13.69], [8.483, 13.97, 7.585], [6.022, 7.909, 11.585], [4.088, 5.227, 2.042], [1.379, 10.181, 4.376], [12.751, 10.812, 6.447], [11.727, 7.363, 5.935]], "Te": [[6.662, 9.809, 2.248], [0.367, 10.387, 8.004], [9.034, 6.098, 2.965], [2.901, 3.1, 6.292], [10.003, 1.652, 4.954], [2.994, 9.4, 13.493], [6.607, 10.315, 11.486], [2.275, 13.956, 13.617], [5.948, 4.156, 11.844], [13.066, 11.652, 0.143], [11.296, 2.404, 1.823], [13.248, 10.424, 3.922], [6.915, 2.732, 1.547], [6.418, 2.732, 6.718], [4.353, 7.133, 9.777], [7.084, 8.935, 6.271], [5.733, 0.049, 11.21], [5.145, 6.209, 4.246], [9.401, 2.786, 12.275], [9.863, 8.989, 13.963], [0.668, 6.081, 8.355], [1.765, 5.891, 1.276], [9.643, 11.833, 4.525], [11.05, 8.039, 3.519], [12.395, 5.534, 0.952], [8.563, 11.769, 8.73], [1.705, 1.107, 10.414], [9.033, 12.138, 13.426], [9.976, 14.29, 1.736], [11.806, 11.054, 10.812], [13.307, 2.627, 7.443]]}}, "run_times": ["melt and quench on a learned NEP in LAMMPS, and an anneal on PET-MAD-S 1.6, 6 runs (100 atoms): 1,048 to 1,180 s each on 4 vCPUs (AMD EPYC).", "r²SCAN+rVV10 relaxation in VASP, 6 runs (100 atoms): 380 to 1,916 s each on 16 vCPUs (AMD EPYC).", "r²SCAN response to a field in VASP, 4 runs (100 atoms): 939 to 2,521 s each on 16 vCPUs (AMD EPYC, Intel Xeon).", "r²SCAN+rVV10 force constants in VASP, 4 runs (100 atoms): 480 to 782 s each on 16 vCPUs (AMD EPYC, Intel Xeon).", "r²SCAN+rVV10 elastic constants in VASP, 6 runs (100 atoms): 991 to 1,539 s each on 16 vCPUs (AMD EPYC).", "HSE06 levels in VASP, 4 runs (100 atoms): 127 to 164 s each on 16 vCPUs (AMD EPYC, Intel Xeon).", "r²SCAN optical spectrum in VASP, 4 runs (100 atoms): 672 to 837 s each on 16 vCPUs (AMD EPYC, Intel Xeon)."]}